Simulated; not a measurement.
{"formula": "Zr4Sb3", "space_group": "I-43d", "property": "electric field gradients and quadrupole couplings", "method": {"name": "r²SCAN", "program": "dft", "known_error": "In our tests on 74 crystals, 83 quadrupole couplings of various elements lay typically 10% from the measured ones, and within 25% four times in five, though small ones can be far off."}, "notes": ["The gradients are for atoms at rest. Vzz is the tensor's principal value of largest size. A coupling is the size of eQVzz/h, for the isotope's tabulated quadrupole moment Q (Stone, IAEA, INDC(NDS)-0833, 2021).", "Spin–orbit coupling is left out, which can move the gradients at and beside Sb. In our tests it moved some heavy elements' by next to nothing, and Bi's in Bi₂Se₃ by over half."], "caution": "Some of these results are doubtful; see the notes after them.", "structure": {"cell": {"a": 8.64}, "sites": [["Zr", "16c", 0.0777, 0.0777, 0.0777], ["Sb", "12a", 0.375, 0, 0.25]], "relaxed_in": "r²SCAN", "starting_structure": "a calculated one, made by putting other elements into a structure from the Materials Project or the Crystallography Open Database and relaxing it with the learned potential PET-OMat"}, "values": {"sites": {"Zr": {"Vzz_1e21_V_per_m2": 3.25, "asymmetry": 0.0, "isotope": "91Zr", "quadrupole_coupling_size_MHz": 13.8, "highest_NQR_line_MHz": 4.15}, "Sb": {"Vzz_1e21_V_per_m2": 5.6, "asymmetry": 0.0, "Vzz_axis": "along ⟨100⟩", "isotope": "121Sb", "quadrupole_coupling_size_MHz": 73.5, "highest_NQR_line_MHz": 22.1}}}, "ground_state": {"method": "r²SCAN", "program": "dft", "energy_above_hull_meV_per_atom": 41, "magnetic_order": "none"}, "notes_on_the_results": {"notes": ["Among the atoms of Sb, Vzz lies along 3 different directions.", "By Löwdin's projections, Sb's p orbital along the axis of Vzz holds 1.23 electrons, and the two across it 1.26 each on average. These counts move charge from anions to cations, so they compare only between sites with like neighbours, and to about 0.03 electron. In our tests an imbalance of under 0.2 electron followed the gradient poorly.", "At Zr, a coarser mesh of k-points may change the gradient by up to a quarter, or by 0.04 × 10²¹ V/m² where it is small."]}, "run_times": {"this_property": ["r²SCAN single point with electric field gradients (14 atoms, 9×9×9 k-mesh): 13 s on 16 vCPUs (AMD EPYC).", "r²SCAN single point with electric field gradients (14 atoms, 7×7×7 k-mesh): 32 s on 4 vCPUs (Intel Xeon).", "r²SCAN single point (14 atoms, 7×7×7 k-mesh): 48 s on 4 vCPUs (Intel Xeon).", "Together these used 8.8 vCPU-minutes."]}}